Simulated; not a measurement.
{"formula": "Co2ZrSn", "space_group": "Fm-3m", "property": "surface energy and work function", "of": {"face": "(1 0 0)", "terminations": ["2 Co, with ZrSn at 1.56 Å beneath it as cut", "ZrSn, with 2 Co at 1.57 Å beneath it as cut"]}, "method": {"name": "r²SCAN on a slab", "program": "dft", "known_error": "In our r²SCAN tests on four faces of Fe and Ni, work functions were 0.25 to 1.0 eV too low, and Fe's mean surface energy matched measurement; other magnets' are untested."}, "notes": ["The slab was started in the crystal's magnetic order, and no other was tried at the face.", "The surface stress is rough: in our test on one face of a metal, it went from 0.8 to 1.9 N/m with the mesh and the thickness.", "The moments are sizes, for each element's outermost atoms, however deep those lie. Each is within a sphere whose radius is about 0.4 of its atom's shortest bond, so a change in that bond at the face changes the value by that alone.", "The cut breaks 20.4 Co–Sn (2.71 Å), 20.4 Co–Zr (2.71 Å), 10.2 Co–Co (3.13 Å) and 10.2 Zr–Sn (3.13 Å) bonds per nm², for the two new faces together.", "The slab's two sides differ, so its energy and stress are their means, and any pair of numbers is in the order of the terminations.", "The slab is bare and stoichiometric. A learned potential (PET-OMat) chose its cut and starting positions, from which r²SCAN relaxed it, with its middle held. A reconstruction may have been missed, and no other thickness was tried.", "The values leave out spin–orbit coupling.", "The remaining notes are on the crystal's structure and ground state.", "r²SCAN can give a metal moments that are too large, or that the real one lacks, and can choose the wrong order."], "structure": {"cell": {"a": 6.261}, "sites": [["Co", "8c", 0.25, 0.25, 0.25], ["Zr", "4a", 0, 0, 0], ["Sn", "4b", 0.5, 0.5, 0.5]], "relaxed_in": "r²SCAN", "starting_structure": "a measured one from the Crystallography Open Database", "slab": {"atoms": 16, "thickness_A": 12.5, "surface_cell": {"a": 4.43, "b": 4.43, "gamma": 90.0}}}, "values": {"mean_surface_energy_J_per_m2": 2.24, "work_function_eV": [4.05, 3.62], "mean_tensile_surface_stress_averaged_over_directions_N_per_m": 2.1, "outer_atoms_move_out_from_slab_middle_A": [{"Co": -0.17}, {"Zr": -0.03, "Sn": 0.08}], "moment_within_spheres_of_topmost_atoms_μB": [{"Co": 1.27}, {"Co": 1.41}], "their_moment_within_spheres_in_the_crystal_μB": [{"Co": 1.25}, {"Co": 1.25}]}, "ground_state": {"method": "r²SCAN", "program": "dft", "energy_above_hull_meV_per_atom": 0, "magnetic_order": "ferromagnetic"}, "notes_on_the_results": {"notes": ["Another cut of this face gives 2.29 J/m²."]}, "run_times": {"this_property": ["The learned potential PET-OMat, first guess at the structure, which DFT may not use (4 atoms): 7 s on 4 vCPUs (Intel Xeon).", "The learned potential PET-OMat, screening and relaxations of candidate slabs, 3 runs (at most 96 atoms): from 17 s (1 face) to 76 s (8 faces) on 16 vCPUs, summing to 2.0 min.", "r²SCAN relaxation in a fixed cell, 6 runs (spin-polarised, cell with vacuum): from 27 s (16 atoms, 81 k-points, 5 steps) to 2.9 min (24 atoms, 45 k-points, 6 steps) on 16 vCPUs (AMD EPYC), summing to 8.8 min.", "r²SCAN single point, 8 runs (spin-polarised): from 22 s (12 atoms, 169 k-points, cell with vacuum) to 4.2 min (24 atoms, 104 k-points, cell with vacuum) on 16 vCPUs (AMD EPYC), summing to 11 min.", "r²SCAN single point, 3 runs (4 atoms, spin-polarised): from 54 s (3,042 k-points) to 2.4 min (3,510 k-points) on 4 vCPUs (AMD EPYC), summing to 4.3 min.", "Together these used 6.1 vCPU-hours.", "These runs were for 6 cuts of its faces together."]}}